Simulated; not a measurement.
{"formula": "FeZrBr7", "space_group": "Pc", "property": "orbital make-up of the electronic states", "method": {"name": "r²SCAN+U+rVV10 (U = 2.5 eV on Fe), with Löwdin's projections of the states", "program": "our DFT code", "known_error": "In our tests on eleven compounds of Cr to Ni, VASP's U, which acts on other orbitals than our DFT code's, gave the d states 1 to 9 points more of the valence edge, in one made the lowest empty state another band's, and moved the d states' centre up by up to 0.4 eV and the anion's p down by up to 0.6 in the five where those were compared, while another choice of orbitals often changes a share by 10 to 60% of itself."}, "notes": ["Our DFT code projects the states on free atoms' orbitals, made orthogonal by Löwdin's method, and our own script averages over energy, so counts and shares are approximate.", "A shell's centre is the mean energy of the middle 80% of its filled states, over all its element's atoms, and its marks are the means around their 10% and 90% points. Its count includes its share of the bonds, so a formally empty shell has one too.", "Energies are from the valence-band top, and states are counted down to −12 eV, or −17 for Zr 4d and Br 4p. A shell may have gaps between its marks, so its centre is a mean and needn't be a level. Weight in a distant band can pull a mark far out, and the centre too.", "The U lowers the filled states of the shell that it acts on and raises the empty ones, so these figures depend on its size.", "The shares of the highest filled and the lowest empty state are means over any states that are degenerate with them. Those within 0.3 eV can differ, since a flatter band nearby can outweigh that state.", "The rest of the states lies in shells that aren't named, such as most elements' outer s, or in no orbital, as between the atoms. Most metals' empty p shells aren't projected on, so their neighbours' counts and shares take in part of that weight.", "These states are calculated without spin–orbit coupling, which would split Br 4p.", "The remaining notes are on the crystal's structure and ground state.", "In our tests on five chlorides and bromides, the gap in r²SCAN with a U was up to 1.5 eV too narrow.", "r²SCAN+U+rVV10 can choose the wrong magnetic order, or give one to a crystal that really has none."], "caution": "The crystal's structure or ground state is in some doubt; see the notes after the results.", "values": {"filled_shells": {"Fe 3d": {"electrons_per_atom": 5.9, "centre_eV": -5.53, "lower_mark_eV": -6.3, "upper_mark_eV": -1.5}, "Zr 4d": {"electrons_per_atom": 2.6, "centre_eV": null, "lower_mark_eV": null, "upper_mark_eV": -0.8}, "Br 4p": {"electrons_per_atom": 5.3, "centre_eV": -1.47, "lower_mark_eV": -3.1, "upper_mark_eV": -0.2}}, "shares_within_0.3_eV_of_the_valence_band_top_percent": {"Br 4p": 97, "Fe 3d": 2, "Zr 4d": 1, "the rest": 1}, "shares_within_0.3_eV_of_the_conduction_band_bottom_percent": {"Fe 3d": 76, "Br 4p": 20, "Zr 4d": 1, "the rest": 2}, "shares_of_the_highest_filled_state_percent": {"Br 4p": 97, "Fe 3d": 2, "Zr 4d": 1, "the rest": 1}, "shares_of_the_lowest_empty_state_percent": {"Fe 3d": 76, "Br 4p": 20, "Zr 4d": 2, "the rest": 2}}, "structure": {"cell": {"a": 6.732, "b": 6.294, "c": 15.191, "beta": 103.79}, "sites": [["Fe", "2a", 0, 0.1068, 0], ["Zr", "2a", 0.2978, 0.5278, 0.1478], ["Br", "2a", 0.0186, 0.2701, 0.4934], ["Br", "2a", 0.1598, 0.2336, 0.749], ["Br", "2a", 0.3281, 0.2618, 1.0027], ["Br", "2a", 0.5021, 0.2798, 0.2614], ["Br", "2a", 0.5762, 0.2483, 0.6141], ["Br", "2a", 0.7508, 0.2138, 0.8788], ["Br", "2a", 0.945, 0.2692, 0.1348]], "relaxed_in": "r²SCAN+U+rVV10 (U = 2.5 eV on Fe)", "starting_structure": "a calculated one from the Open Quantum Materials Database"}, "ground_state": {"method": "r²SCAN+U+rVV10", "program": "our DFT code", "energy_above_hull_meV_per_atom": 63, "magnetic_order": "antiferromagnetic"}, "notes_on_the_results": {"notes": ["Part of Zr 4d lies far down, among the s bands, which pull its lower mark down to −9.1 eV, and can pull its centre too, which comes out at −2.24 eV, so neither is given as a value.", "The remaining notes are on the crystal's structure and ground state.", "The crystal's relaxation moved far from the starting structure."]}, "run_times": {"this_property": ["Our DFT code, r²SCAN+U+rVV10 single point with density of states (36 atoms, 36 k-points, 180-point k-mesh for the density of states, spin-polarised): 5.0 min on 16 vCPUs (AMD EPYC)."]}}